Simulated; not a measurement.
{"formula": "Ca5Al2P6", "space_group": "Pbam", "property": "point defect", "of": {"defect": "C on P's site", "site": ["P", "4g", 0.1592, 0.8134, 0]}, "method": {"name": "HSE06 supercell at one k-point, with the atoms held where r²SCAN left them after a search in PBEsol, and corrected for its size", "program": "VASP 6.6.1, with our DFT code for the band gap and the permittivities, and pydefect 0.10.1 for the correction"}, "notes": ["Charges from +1 to −1 were calculated, in a supercell of 78 atoms whose images lie 11.1 Å apart. There, at one mean-value k-point, away from Γ, VASP relaxed twelve defect structures with PBEsol, and then, with r²SCAN, the best at each charge that the defect held. A relaxation stops, often at its first step in the second functional, once it is predicted to gain under 4 meV more in the first or 8 meV in the second, and that gain is counted. One that runs out of steps may have up to 50 meV left. The size correction (after Kumagai and Oba) uses a static permittivity of 14.8 to 16.6 by axis. Of three sites it is on the one that is lowest at a charge of −1, by 0.18 and 0.67 eV in PBEsol. Its other charges were started only there, and on another site its levels may differ.", "Only the nearest neighbours are listed, so longer bonds may be left out."], "caution": "Some of these results are doubtful; see the notes after them.", "structure": {"cell": {"a": 11.111, "b": 12.765, "c": 4.026}, "sites": [["Ca", "2a", 0, 0, 0], ["Ca", "4g", 0.0891, 0.2536, 0], ["Ca", "4g", 0.1782, 0.5101, 0], ["Al", "4h", 0.1707, 0.7115, 0.5], ["P", "4g", 0.1592, 0.8134, 0], ["P", "4h", 0.0139, 0.4121, 0.5], ["P", "4h", 0.1594, 0.1008, 0.5]], "relaxed_in": "r²SCAN", "starting_structure": "a calculated one from the Alexandria database"}, "values": {"host_band_gap_eV": 1.19, "stable_charges": [0, -1], "further_charges_may_be_stable": true, "transition_levels": [{"charges": "0/-1", "above_valence_band_eV": null, "below_conduction_band_eV": null}]}, "ground_state": {"method": "r²SCAN", "program": "our DFT code", "energy_above_hull_meV_per_atom": 12, "magnetic_order": "none"}, "notes_on_the_results": {"notes": ["VASP then ran HSE06 on two of the defect's structures and on the perfect cell, with the atoms held. Those are the states that were stable in r²SCAN or might become so, and the hybrid hasn't tested any other charge. The valence-band top is the perfect cell's highest level, moved by r²SCAN's step from its k-point to the true top, and the gap of 1.2 eV is HSE06's by our DFT code.", "As the Fermi level rises through the gap, the defect's charge goes from 0 to −1. (0/−1) isn't settled: at a charge of 0, the search for a trapped hole found only one that has at most a quarter of its orbital on any one atom, and whose depth this method can't give. It isn't known whether the defect can turn positive.", "Counting from the valence-band top, the study from r²SCAN's energies, in the same gap, has (0/−1) not settled.", "At a charge of −1, it has 2 Al at 1.97 Å and 2 Ca at 2.69 to 2.83 Å, where P had 2 Al at 2.40 Å and 2 Ca at 2.89 Å.", "In HSE06 some of the charge is in a band at a charge of 0, so that state is left out.", "These further numbers aren't settled. A state at a charge of 0 isn't counted, since some of the charge is in a band. If it is counted, then by HSE06's own states, at 0 and −1, (0/−1) lies 0.11 eV above the valence-band top. The energy of a hole in a wide orbital depends on the cell. At its one k-point, the perfect crystal's highest filled level lies 0.21 eV below the valence-band top, and the hole gains up to 0.08 eV by exchange with itself.", "The remaining notes are on the crystal's structure and ground state.", "At its size, the gap in r²SCAN is typically 20 to 40% too narrow, by our tests, and can be under half the real one."], "on_the_method": {"known_error": "Only two deep acceptors' levels were checked, which were 0.06 and 0.13 eV deeper than measured."}}, "run_times": {"this_property": ["Our DFT code, r²SCAN single point (26 atoms, 20 k-points): 8 s on 4 vCPUs (AMD EPYC).", "Our DFT code, HSE06 single point with band energies (26 atoms, 32 k-points, bands at 2 k-points): 3.2 min on 32 vCPUs (AMD EPYC).", "Our DFT code, r²SCAN single point with band energies (26 atoms, 63 k-points, bands at 4 k-points): 7 s on 16 vCPUs (AMD EPYC).", "Our DFT code, r²SCAN DFPT Γ-point phonons, permittivity and Born charges with their ground state (26 atoms, 48 k-points, 144-point k-mesh for the density and further k-points of its own for the field's response): 5.3 min on 16 vCPUs (AMD EPYC).", "pydefect, finite-size charge corrections, 22 runs: 2 to 4 s each on 4 vCPUs (AMD EPYC), summing to 56 s.", "Its runs, timed or not, include those on the perfect crystal, and the semilocal search for the defect's structures."]}}